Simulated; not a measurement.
{"formula": "Ni2AuSn4", "space_group": "R-3m", "property": "phonon-limited electrical resistivity", "method": {"name": "Harmonic phonons and their coupling to the electrons by linear response in r²SCAN, without spin–orbit coupling, and then the Boltzmann equation, whose result our own script scales to the converged plasma energy", "program": "dft", "known_error": "In our tests it gave 0.35 to 1.6 times the measured resistivities of 37 compounds, and typically 0.85 times."}, "notes": ["The mesh of phonons stands for a supercell 13 Å wide. The electrons' smearing of 0.4 eV, with which the phonons were calculated, can hide a weak charge-density wave. For the sums over the Fermi surface, the phonons and their coupling were interpolated onto a much denser mesh.", "The resistivity that is given without an axis is the inverse of the conductivity's mean over directions, the mean free path is a mean too, and the plasma energy a root mean square.", "The wire is a square one along the best of three directions at right angles, whose walls scatter every electron diffusely. Wires in other directions may differ: in our two tests on cubic metals, they gave up to 7% more in NiAl, and about twice as much in ReO₃.", "Spin–orbit coupling is left out, which may matter with Au.", "In our tests on 20 superconductors, λ in r²SCAN was typically 1.5 times the value inferred from experiment."], "caution": "Some of these results are doubtful; see the notes after them.", "values": {"resistivity_300K_microohm_cm": 9.9, "resistivity_by_axis_300K_microohm_cm": {"a": 8.0, "c": 19}, "resistivity_rise_300K_percent_per_K": 0.35, "resistivity_77K_microohm_cm": 1.8, "resistivity_of_8nm_wire_along_best_of_three_axes_300K_microohm_cm": 20, "current_weighted_mean_free_path_300K_nm": 14, "drude_lifetime_300K_fs": 15, "electronic_thermal_conductivity_by_wiedemann_franz_300K_W_per_m_K": 74, "plasma_energy_eV": 5.8, "plasma_energy_by_axis_eV": {"a": 6.5, "c": 4.2}, "root_mean_square_fermi_speed_1e6_m_per_s": 0.84, "states_of_both_spins_at_fermi_level_per_eV_per_atom": 0.36, "electron_phonon_coupling_lambda": 0.28, "transport_electron_phonon_coupling": 0.29, "phonon_energy_below_which_half_of_the_transport_coupling_lies_meV": 14, "phonon_energy_below_which_half_of_the_resistivity_at_77K_lies_meV": 11}, "structure": {"cell": {"a": 4.236, "c": 26.616}, "sites": [["Ni", "6c", 0, 0, 0.0997], ["Au", "3a", 0, 0, 0], ["Sn", "6c", 0, 0, 0.2004], ["Sn", "6c", 0, 0, 0.3894]], "relaxed_in": "r²SCAN", "starting_structure": "a calculated one from the Materials Project"}, "ground_state": {"method": "r²SCAN", "program": "dft", "energy_above_hull_meV_per_atom": 0, "magnetic_order": "none"}, "notes_on_the_results": {"notes": ["In μΩ cm, the resistivity is 1207 times the transport coupling, λ_tr, over the square of the plasma energy in eV, times 0.97 for how fully 300 K excites the phonons, and times 0.99 for the rest: the current favours the states that scatter least, and the bands change within kT of the Fermi level. The rise with temperature and the value at 77 K are by Ziman's formula, which at 77 K lay 10 to 80% above the full Boltzmann equation in our tests.", "The mean free path isn't scaled to the converged plasma energy, and its convergence with the mesh for the Fermi surface wasn't checked. With an eighth of the points on the mesh for the Fermi surface, the resistivity comes out 1% lower, and the wire's differs by under 1%. The full mesh's density of states is within 3% of the converged one. The phonons' own mesh wasn't refined. At q = (0, 0, 1.5) and q = (0.5, 0, 0.5) in the reciprocal axes of the cell that is given, where a distortion would double the primitive cell, the phonons are merely interpolated, so an instability there could be missed."]}, "run_times": {"this_property": ["r²SCAN single point, 2 runs (7 atoms): 4 s (81 k-points) and 9 s (722 k-points) on 4 vCPUs (AMD EPYC).", "r²SCAN relaxation (7 atoms, 338 k-points, 3 steps): 8 s on 4 vCPUs (AMD EPYC).", "r²SCAN DFPT electron–phonon coupling with its ground state, Boltzmann resistivity and Eliashberg equations (7 atoms, 432 k-points, 16-point q-mesh, 3,456-point fine k- and q-mesh): 16 min on 60 vCPUs (Intel Xeon).", "Together these used 16 vCPU-hours."]}}